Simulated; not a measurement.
{"formula": "NbRhGe", "space_group": "F-43m", "property": "infrared spectrum", "method": {"name": "r²SCAN, from the harmonic vibrations at Γ and the Born charges", "program": "dft", "known_error": "In our tests of r²SCAN on 200 measured infrared and Raman lines of 41 crystals, half of the frequencies were within 1.6% and nine in ten within 7%, soft ones worst, but no intensity was compared with a measurement."}, "notes": ["By symmetry, the optical modes are 2T2, seen in both Raman and infrared spectra.", "The lines are at their harmonic, transverse frequencies. Stability away from Γ wasn't calculated. Intensities are areas, averaged over directions and for a mole of the formula as it's written. A relative one has the largest as 100. Only the main shares of the kinetic energy are given.", "The remaining notes are on the crystal's structure and ground state.", "In an intermetallic compound, boride, carbide or silicide of a transition metal, the gap in r²SCAN can be too wide as well as too narrow."], "caution": "The crystal's structure or ground state is in some doubt; see the notes after the results.", "structure": {"cell": {"a": 5.94}, "sites": [["Nb", "4a", 0, 0, 0], ["Rh", "4c", 0.25, 0.25, 0.25], ["Ge", "4b", 0.5, 0.5, 0.5]], "relaxed_in": "r²SCAN", "starting_structure": "a guess, made by putting other elements into a known structure and scaling its cell"}, "values": {"infrared_active_lines": 2, "strongest_line_cm-1": 243, "its_intensity_km_per_mol": 1583, "total_intensity_km_per_mol": 1601, "highest_polar_longitudinal_frequency_cm-1": 290, "lines": [{"frequency_cm-1": 201, "symmetry": "T2", "relative_intensity": 1, "raman_active": true, "kinetic_energy": "Ge 65%, Nb 33%"}, {"frequency_cm-1": 243, "symmetry": "T2", "relative_intensity": 100, "raman_active": true, "kinetic_energy": "Rh 60%, Nb 33%"}]}, "ground_state": {"method": "r²SCAN", "program": "dft", "energy_above_hull_meV_per_atom": 7, "magnetic_order": "none"}, "notes_on_the_results": {"notes": ["The Born charges, as means over directions and each element's atoms, are 4.48 for Nb, −5.67 for Rh and 1.19 for Ge. A flat surface's strongest phonon polariton, at which the permittivity is −1, lies at 288 cm⁻¹.", "The remaining notes are on the crystal's structure and ground state.", "The crystal lies 7 meV per atom above another structure of this formula, one from the Materials Project in space group Pnma."]}, "run_times": {"this_property": ["r²SCAN DFPT Γ-point phonons, permittivity and Born charges with their ground state (3 atoms, 432 k-points, 1,024-point k-mesh for the density and further k-points of its own for the field's response): 32 s on 4 vCPUs (Intel Xeon)."]}}